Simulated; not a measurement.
{"formula": "SrIr4Ga2Ge4", "space_group": "I-42m", "property": "relaxed structure and formation energy", "method": {"name": "r²SCAN", "program": "our DFT code", "known_error": "On alloys and other crystals with few anions or none in our tests, it missed measured formation enthalpies by 0.05 eV per atom and volumes by 1.5% on average. Its competing phases and elements may have used any of our builds. Put on one zero, their energies agreed within 0.13 meV per atom in nine of ten, but about one magnetic run in fifty ended in another state."}, "notes": ["A learned potential took the relaxation's first steps, and DFT finished it. No distortion of lower symmetry was looked for, except any that an order of spins or orbitals brings, so the crystal may be unstable against one.", "The hull is built from a list of measured and predicted phases of these elements, in the same method. Most of those were relaxed by a learned potential and then loosely by DFT, which in a few left the potential's cell as it was.", "In our tests the cohesive energies of 22 transition metals missed by 0.4 eV per atom on average, and a compound carries its elements' errors in proportion.", "The formation energy is relative to fcc Sr (ferromagnetic in r²SCAN, unlike the real metal; the moments lower that metal by about 8 meV per Sr atom), fcc Ir, α-Ga and diamond Ge.", "Our list of phases has no other structure of this formula, so none was compared.", "In an intermetallic compound, boride, carbide or silicide of a transition metal, the gap in r²SCAN can be too wide as well as too narrow.", "With spin–orbit coupling a gap in r²SCAN is usually too narrow, so it needn't be nearer the real one than the gap without."], "caution": "Some of these results are doubtful; see the notes after them.", "values": {"formation_energy_eV_per_atom": -0.563, "energy_above_hull_meV_per_atom": 0, "cohesive_energy_eV_per_atom": 5.24, "band_gap_eV": 0.14, "gap_is_direct": false, "least_direct_gap_eV": 0.5, "density_g_per_cm3": 10.7, "volume_Å3_per_atom": 18.14, "magnetic_order": "none", "formation_energy_with_spin_orbit_eV_per_atom": -0.544, "band_gap_with_spin_orbit_eV": 0.0, "states_at_fermi_level_with_spin_orbit_per_eV_per_atom": 0.016, "dimensions_of_bonding": 3, "is_polar": false, "nearest_neighbours_Å": {"Ir–Ge": 2.37, "Ir–Ga": 2.63, "Sr–Ge": 3.23}, "neighbours": {"Sr": "8 Ge (4 at 3.23 and 4 at 3.47 Å), 4 Ir at 3.26 Å and 4 Ga at 3.34 Å", "Ir": "4 Ge (1 at 2.37, 2 at 2.51 and 1 at 2.58 Å), 2 Ga at 2.63 Å, 2 Ir at 2.79 Å and 1 Sr at 3.26 Å [1 more Ir at 3.15 Å]", "Ga": "4 Ir at 2.63 Å, 4 Ge at 3.00 Å and 2 Sr at 3.34 Å", "Ge": "4 Ir (1 at 2.37, 2 at 2.51 and 1 at 2.58 Å), 2 Ga at 3.00 Å, 2 Sr at 3.23 and 3.47 Å and 1 Ge at 3.45 Å"}, "lowest_mixture_of_other_formulas": [{"formula": "SrIr2Ge2", "space_group": "I4/mmm", "share_of_atoms": 0.455, "formation_energy_eV_per_atom": -0.721, "structure_is_from": "the Materials Project"}, {"formula": "Ir3Ga2Ge5", "space_group": "I4/mmm", "share_of_atoms": 0.331, "formation_energy_eV_per_atom": -0.361, "structure_is_from": "our own calculations"}, {"formula": "Ir3Ga5", "space_group": "P-4n2", "share_of_atoms": 0.185, "formation_energy_eV_per_atom": -0.517, "structure_is_from": "the Materials Project"}, {"formula": "Ir4Ge5", "space_group": "P-4c2", "share_of_atoms": 0.03, "formation_energy_eV_per_atom": -0.355, "structure_is_from": "the Materials Project"}], "energy_above_that_mixture_meV_per_atom": -10}, "structure": {"cell": {"a": 6.685, "c": 8.933}, "sites": [["Sr", "2a", 0, 0, 0], ["Ir", "8i", 0.1668, 0.1668, 0.4066], ["Ga", "4c", 0, 0.5, 0], ["Ge", "8i", 0.1823, 0.1823, 0.6947]], "relaxed_in": "r²SCAN", "before_relaxation": {"source": "a calculated one, made by putting other elements into a structure from the Materials Project or the Crystallography Open Database and relaxing it with the learned potential PET-OMat", "space_group": "I-42m", "cell": {"a": 6.786, "c": 8.947}, "sites": [["Sr", "2a", 0, 0, 0], ["Ir", "8i", 0.172, 0.172, 0.4085], ["Ga", "4c", 0, 0.5, 0], ["Ge", "8i", 0.1789, 0.1789, 0.6944]]}}, "notes_on_the_results": {"notes": ["The values with spin–orbit coupling rest on a further run, with no atom moved. All the others leave it out. In our tests on six compounds, our DFT code and VASP differed by 0.01 eV per atom on average in the coupling's effect on the formation energy. The states at the Fermi level that it has with the coupling are averaged over about 0.1 eV, and the mesh of k-points doesn't resolve so few.", "With a gap as narrow as this crystal's, r²SCAN can put the wrong valley lowest, as it does in Ge.", "No moments survive from a start with parallel spins.", "The band gap is indirect, from the zone-boundary point k = (0.5, 0.5, 0) to Γ. The least direct gap lies at a point near k = (0.29, 0, 0.21). Here k is in the reciprocal axes of the conventional cell.", "With spin–orbit coupling any gap is at most 0.01 eV."]}, "run_times": {"relaxation_and_ground_state": ["The learned potential PET-MAD, first guess at the structure, which DFT may not use (11 atoms): 11 s on 4 vCPUs (AMD EPYC).", "Our DFT code, r²SCAN single point, 6 runs (11 atoms): from 7 s (75 k-points, light settings) to 15 s (6×6×6 k-mesh) on 4 vCPUs (AMD EPYC), summing to 71 s.", "Our DFT code, r²SCAN relaxation (11 atoms, 5×5×5 k-mesh, 6 steps): 24 s on 4 vCPUs (AMD EPYC).", "Our DFT code, r²SCAN single point with band energies, 2 runs (11 atoms, 5×5×5 k-mesh): 17 s (bands at 25 k-points) and 28 s (bands at 59 k-points) on 4 vCPUs (AMD EPYC).", "Our DFT code, r²SCAN+SOC single point with band energies (11 atoms, 75 k-points, bands at 10 k-points): 9 s on 16 vCPUs (AMD EPYC).", "Our DFT code, r²SCAN+SOC single point with density of states (11 atoms, 5×5×5 k-mesh, 10×10×10 k-mesh for the density of states): 1.9 min on 16 vCPUs (AMD EPYC).", "Together these used 42 vCPU-minutes."]}}